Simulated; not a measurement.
{"formula": "SrIn2Se4", "space_group": "Fddd", "property": "surface energy and band edges", "of": {"face": "(0 1 1)", "terminations": ["3.5 Se (out of 4 Se), with In at 0.56 Å, In at 1.24 Å and 2 Sr at 1.41 Å beneath it as cut", "0.5 Se (out of 4 Se), with 4 Se at 1.07 Å, In at 1.63 Å, In at 2.29 Å and Sr at 2.43 Å beneath it as cut"]}, "method": {"name": "r²SCAN+rVV10 on a slab", "program": "dft"}, "notes": ["The cut shares one plane's atoms unevenly between the two sides, and a face that ends in a whole plane can have very different values.", "The cut breaks 7.6 Sr–Se (3.21 to 3.34 Å) and 1.9 In–Se (2.55 to 2.63 Å) bonds per nm², for the two new faces together.", "The slab's two sides differ, so its energy and stress are their means, and any pair of numbers is in the order of the terminations.", "The slab is bare and stoichiometric. A learned potential (PET-OMat) chose its cut.", "The remaining notes are on the crystal's structure and ground state.", "The gap in r²SCAN+rVV10 is typically 20 to 30% too narrow, by our tests."], "caution": "Some of these results are doubtful; see the notes after them.", "structure": {"origin_choice": 2, "cell": {"a": 13.551, "b": 21.907, "c": 21.977}, "sites": [["Sr", "8a", 0.125, 0.125, 0.125], ["Sr", "8b", 0.125, 0.125, 0.625], ["Sr", "16f", 0.125, 0.3722, 0.125], ["In", "32h", 0.0883, 0.0001, 0.9458], ["In", "32h", 0.1248, 0.2506, 0.4888], ["Se", "32h", 0.0014, 0.0901, 0.4999], ["Se", "32h", 0.0012, 0.3409, 0.2498], ["Se", "32h", 0.0094, 0.0014, 0.1577], ["Se", "32h", 0.0178, 0.2514, 0.5889]], "relaxed_in": "r²SCAN+rVV10", "starting_structure": "a calculated one from the Materials Project", "slab": {"atoms": 168, "thickness_A": 23.3, "surface_cell": {"a": 13.55, "b": 15.52, "gamma": 90.0}}}, "values": {"mean_surface_energy_J_per_m2": null, "ionisation_energy_eV": null, "electron_affinity_eV": null}, "ground_state": {"method": "r²SCAN+rVV10", "program": "dft", "energy_above_hull_meV_per_atom": 0, "magnetic_order": "none"}, "notes_on_the_results": {"notes": ["As cut, the slab has an electric field inside, from a polar cut or from charge that passes between its sides, and it wasn't relaxed. Another termination of this face needn't have one. Such a field tilts a slab's levels, and makes its energy depend on its thickness. So its figures are unreliable, and none is given as a value."], "on_the_method": {"known_error": "None applies, since it gives no value."}}, "run_times": {"this_property": ["The learned potential PET-OMat, first guess at the structure, which DFT may not use (56 atoms): 14 s on 4 vCPUs (Intel Xeon).", "The learned potential PET-OMat, screening and relaxations of candidate slabs, 4 runs: from 75 s (at most 128 atoms, 1 face) to 10 min (at most 128 atoms, 9 faces) on 16 vCPUs (AMD EPYC), summing to 25 min.", "r²SCAN+rVV10 single point, 28 runs: from 9 s (56 atoms, 1 k-point, cell with vacuum) to 5.7 min (112 atoms, 25 k-points, cell with vacuum) on 16 vCPUs, summing to 40 min.", "r²SCAN+rVV10 single point (168 atoms, 16 k-points, cell with vacuum): 18 min on 32 vCPUs (Intel Xeon).", "r²SCAN+rVV10 relaxation in a fixed cell, 10 runs (4 k-points, cell with vacuum): from 52 s (56 atoms, 5 steps) to 4.8 min (168 atoms, 7 steps) on 16 vCPUs, summing to 23 min.", "r²SCAN+rVV10 single point with band energies, 7 runs: from 14 s (56 atoms, 4 k-points, bands at 1 k-point) to 15 min (112 atoms, 4 k-points, bands at 14 k-points, cell with vacuum) on 16 vCPUs, summing to 45 min.", "HSE06 single point with band energies (56 atoms, 4 k-points, bands at 2 k-points): 63 s on 32 vCPUs (AMD EPYC).", "HSE06 single point, 5 runs (1 k-point, cell with vacuum): from 46 s (56 atoms) to 2.8 min (112 atoms) on 16 vCPUs (AMD EPYC), summing to 6.3 min.", "Together these used 47 vCPU-hours.", "These runs were for 7 cuts of its faces together."]}}